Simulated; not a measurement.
{"material": "CoGa₃ on SiGe(001)", "family": "metallic compounds on silicon and germanium", "design": {"semiconductor": "SiGe", "face": "(001)", "contact": "CoGa3"}, "name": "CoGa₃ on SiGe(001)", "semiconductor": "SiGe", "semiconductor_face": "(001)", "contact": "CoGa3", "contact_structure": "relaxed from COD 1536084", "contact_space_group": "P4_2/mnm", "spin": "none, so any magnetic order is left out", "terminating_element": null, "segregated_element": null, "method": "Periodic cells of alternating semiconductor and contact, each with two interfaces and its own orientation of the contact, which takes the strain. The learned potential PET-MAD chose each cell's endings and arrangement. Our DFT code then relaxed all but the semiconductor's middle in r²SCAN (PAW, 480 eV). A barrier joins r²SCAN's Fermi level to the bulk's HSE06 band edges through the electrostatic potential in that middle, with spin–orbit coupling in the valence edge. It and the interface energy are means of the cell's two interfaces. The interface energy is against the bulk semiconductor and the strained contact, whose strain energy is the learned potential's, at the chemical potentials given, which are in the middle of any range that is left free, and against the pure element for any added atoms. That with no reservoir has each cell at the potentials that favour it least, of those that the two crystals allow. A relaxation has settled once its forces are under 0.12 eV/Å and the next step promises under 0.03 eV, or once they are under 0.35 eV/Å and two steps have gained under 0.03 eV.", "check_against_measurements": {"summary": "This method failed its comparison with measurements on such contacts. Against published barriers of 12 compound contacts on Si and Ge, half of them sputtered nitrides and most with one reading, it was 0.30 eV off (root mean square). The difference between two contacts was 0.36 eV off, which is worse than the 0.26 eV of predicting none, and had the right sign in only 7 of 18 pairs that differ by 0.2 eV or more. Three of the nitrides, including the worst miss, had an amorphous layer at the interface, which the calculation lacks, but it fails without them too. SiGe and interface energies are unchecked. So these values are this method's, and aren't known to be a real contact's.", "properties": {}}, "notes": ["every interface is clean and at 0 K; the search lets the outer 3 to 4 Å of each crystal mix, which for a reactive metal can take up most or all of the contact, as that may be only 11 Å thick", "the search is short and can miss the lowest arrangement, and the barriers have no image lowering or band bending", "the k-mesh is shifted to leave out the zone's centre, so states at a band's very edge aren't sampled; a negative barrier means that the Fermi level lies in the band, and its size is rough", "VASP supplied the band edges' small steps from the k-mesh to the true extrema, and the spin–orbit shift", "SiGe is an ordered crystal, which stands for the alloy with equal parts"], "caution": "Some of these results are doubtful; see the notes after them.", "electron_barrier_eV": 0.62, "hole_barrier_eV": 0.41, "hse06_band_gap_eV": 1.03, "interface_energy_J_per_m2": 0.8, "interface_energy_with_no_reservoir_J_per_m2": 0.9, "values_are": "means over the cells", "cells_without_a_result": 0, "barrier_standard_error_eV": 0.1, "barrier_standard_error_is": "from the 0.14 eV by which such a contact's cells usually scatter", "chemical_potentials_against_the_elements_eV": {"Si": 0.01, "Ge": 0.01, "Co": -0.4, "Ga": -0.12}, "cells": [{"contact_face": "(001)", "contact_strains_percent": [0.3, 0.3], "area_angstrom2": 76.9, "formula": "Co24Ga65Ge40Si43", "electron_barrier_eV": 0.59, "hole_barrier_eV": 0.44, "interface_energy_J_per_m2": 0.73, "k_mesh": [4, 4, 1], "largest_force_eV_per_angstrom": 0.055, "relaxation_settled": true, "thickest_mixed_layer_angstrom": 0.0, "contact_atoms": 89, "contact_atoms_over_3.6_angstrom_from_the_semiconductors": 64, "structure_from_the_learned_potential": {"lattice_angstrom": [[3.921, 7.841, 0.0], [-7.841, 3.921, 0.0], [-0.003, 3.917, 40.617]], "species": ["Co", "Co", "Co", "Co", "Ga", "Ga", "Ga", "Ga", "Ga", "Ga", "Ga", "Ga", "Ga", "Ga", "Ga", "Ga", "Co", "Co", "Co", "Co", "Ga", "Ga", "Ga", "Ga", "Si", "Si", "Si", "Si", "Ge", "Ge", "Ge", "Ge", "Ge", "Si", "Si", "Si", "Si", "Si", "Ge", "Ge", "Ge", "Ge", "Ge", "Si", "Si", "Si", "Si", "Si", "Ge", "Ge", "Ge", "Ge", "Ge", "Si", "Si", "Si", "Si", "Si", "Ge", "Ge", "Ge", "Ge", "Ge", "Si", "Si", "Si", "Si", "Si", "Ge", "Ge", "Ge", "Ge", "Ge", "Si", "Si", "Si", "Si", "Si", "Ge", "Ge", "Ge", "Ge", "Ge", "Si", "Si", "Si", "Si", "Si", "Ge", "Ge", "Ge", "Ge", "Ge", "Si", "Si", "Si", "Si", "Si", "Ge", "Ge", "Ge", "Ge", "Ge", "Si", "Si", "Si", "Si", "Ga", "Ga", "Ga", "Co", "Co", "Ga", "Co", "Co", "Ga", "Ga", "Ga", "Ga", "Ga", "Ga", "Ga", "Ga", "Ga", "Co", "Co", "Co", "Co", "Ga", "Ga", "Ga", "Ga", "Ga", "Ga", "Ga", "Ga", "Ga", "Ga", "Ga", "Ga", "Ga", "Ga", "Ga", "Ga", "Co", "Co", "Co", "Co", "Ga", "Ga", "Ga", "Ga", "Ga", "Ga", "Ga", "Ga", "Ga", "Ga", "Co", "Co", "Ga", "Ga", "Co", "Co", "Ga", "Ga", "Ga", "Ga", "Ga", "Ga", "Ga", "Ga"], "cartesian_positions_angstrom": [[-2.324, 8.085, -16.15], [2.328, 7.609, -16.15], [-0.371, 2.202, -16.149], [-3.547, 5.65, -16.148], [-1.967, 3.919, -16.141], [-3.924, 9.803, -16.116], [-5.883, 5.884, -16.076], [-0.001, 7.845, -16.02], [-7.639, 4.224, -14.62], [-1.705, 6.211, -14.618], [-2.219, 1.639, -14.617], [-4.124, 7.548, -14.623], [0.29, 3.775, -14.532], [-4.204, 4.081, -14.524], [-1.716, 9.566, -14.397], [1.722, 6.135, -14.388], [-6.006, 3.664, -13.085], [2.087, 4.192, -13.085], [-0.166, 5.662, -12.915], [-3.754, 2.189, -12.911], [-5.885, 5.889, -12.889], [-1.96, 3.926, -12.725], [-1.335, 7.788, -12.349], [1.342, 7.905, -12.34], [-3.843, 7.879, -11.847], [3.851, 7.814, -11.843], [-4.345, 3.974, -11.644], [0.424, 3.878, -11.643], [0.012, 6.016, -10.488], [-0.007, 9.674, -10.487], [-3.918, 9.807, -10.413], [-3.883, 5.95, -10.354], [-0.036, 1.904, -10.351], [1.95, 5.915, -9.06], [-1.946, 9.778, -9.059], [-2.011, 1.967, -9.025], [-1.909, 5.883, -9.028], [-5.88, 5.887, -8.997], [1.939, 3.95, -7.642], [-5.857, 3.901, -7.642], [-1.959, 3.925, -7.633], [1.961, 7.849, -7.632], [-1.958, 7.84, -7.633], [0.0, 7.842, -6.24], [-3.916, 3.924, -6.238], [-3.929, 7.847, -6.253], [0.01, -0.002, -6.252], [-0.004, 3.92, -6.238], [-3.921, 1.96, -4.852], [-3.921, 5.881, -4.852], [-3.921, 9.802, -4.852], [0.0, 1.96, -4.852], [0.0, 5.881, -4.852], [1.96, 5.881, -3.465], [-1.96, 1.96, -3.465], [-1.96, 5.881, -3.465], [-1.96, 9.802, -3.465], [-5.881, 5.881, -3.465], [1.96, 7.841, -2.079], [-1.96, 3.921, -2.079], [-1.96, 7.841, -2.079], [-5.881, 3.921, -2.079], [1.96, 3.921, -2.079], [-3.921, 7.841, -0.693], [0.0, 0.0, -0.693], [0.0, 3.921, -0.693], [0.0, 7.841, -0.693], [-3.921, 3.921, -0.693], [-3.921, 9.802, 0.693], [0.0, 1.96, 0.693], [0.0, 5.881, 0.693], [-3.921, 1.96, 0.693], [-3.921, 5.881, 0.693], [-1.96, 5.881, 2.079], [-1.96, 9.802, 2.079], [-5.881, 5.881, 2.079], [1.96, 5.881, 2.079], [-1.96, 1.96, 2.079], [-1.96, 7.841, 3.465], [-5.881, 3.921, 3.465], [1.96, 3.921, 3.465], [1.96, 7.841, 3.465], [-1.96, 3.921, 3.465], [0.0, 3.921, 4.852], [0.0, 7.841, 4.852], [-3.921, 3.921, 4.852], [-3.921, 7.841, 4.852], [0.0, 0.0, 4.852], [-0.031, 5.865, 6.233], [-3.892, 1.965, 6.253], [-3.948, 5.873, 6.252], [-3.89, 9.816, 6.234], [0.002, 1.959, 6.249], [1.959, 5.878, 7.568], [-1.929, 9.854, 7.645], [-1.992, 5.819, 7.644], [-5.905, 5.824, 7.676], [-1.934, 2.008, 7.674], [-1.96, 7.835, 8.877], [1.992, 7.835, 8.962], [1.927, 3.918, 8.961], [-2.075, 3.924, 9.153], [-5.768, 3.905, 9.157], [-0.005, 7.878, 10.313], [-3.92, 7.802, 10.311], [-3.95, 11.225, 10.341], [0.022, 4.444, 10.34], [-3.833, 2.562, 10.956], [-4.024, 5.281, 10.968], [-0.004, 1.96, 11.449], [-1.696, 3.704, 11.594], [-6.16, 4.132, 11.597], [1.954, 5.867, 11.717], [-0.308, 6.127, 11.816], [-3.622, 9.548, 11.818], [-1.966, 7.838, 11.926], [-2.286, 5.426, 13.162], [-1.643, 10.251, 13.164], [-4.077, 11.437, 13.246], [0.144, 4.243, 13.254], [-2.327, 2.229, 13.341], [-5.522, 5.603, 13.346], [0.419, 7.58, 13.474], [-4.34, 8.095, 13.483], [2.224, 8.219, 14.909], [1.694, 3.538, 14.913], [-3.692, 6.235, 14.913], [-0.232, 9.44, 14.915], [-0.004, 1.958, 14.874], [-3.923, 3.918, 14.89], [-1.958, 7.83, 14.903], [1.956, 5.879, 14.974], [-2.328, 2.192, 16.429], [-4.306, 8.03, 16.458], [0.383, 7.647, 16.461], [-5.518, 5.644, 16.431], [-1.747, 10.172, 16.568], [0.205, 4.293, 16.579], [3.709, 7.462, 16.577], [-2.183, 5.502, 16.57], [1.956, 5.876, 18.101], [-3.926, 3.915, 18.084], [-1.967, 7.836, 18.106], [-0.008, 1.955, 18.099], [-0.368, 6.131, 18.102], [-6.251, 4.162, 18.106], [-1.595, 3.677, 18.106], [-3.557, 9.549, 18.102], [3.694, 7.459, 19.622], [-2.189, 5.501, 19.62], [-1.742, 10.18, 19.626], [0.216, 4.301, 19.628], [0.382, 7.624, 19.762], [-5.502, 5.658, 19.765], [-2.338, 2.184, 19.772], [-4.302, 8.058, 19.768], [-1.959, 7.836, 21.299], [0.002, 1.955, 21.305], [2.208, 8.208, 21.29], [-3.678, 6.247, 21.286], [1.957, 5.881, 21.284], [-3.924, 3.921, 21.3], [-0.244, 9.434, 21.289], [1.712, 3.553, 21.292], [-2.351, 2.181, 22.823], [-4.306, 8.072, 22.804], [0.382, 7.609, 22.806], [-5.491, 5.66, 22.826], [-1.722, 10.184, 22.96], [0.21, 4.308, 22.941], [3.706, 7.452, 22.941], [-2.204, 5.497, 22.959]]}, "structure_relaxed_in_r2scan": {"lattice_angstrom": [[3.921, 7.841, 0.0], [-7.841, 3.921, 0.0], [-0.004, 3.919, 40.606]], "species": ["Co", "Co", "Co", "Co", "Ga", "Ga", "Ga", "Ga", "Ga", "Ga", "Ga", "Ga", "Ga", "Ga", "Ga", "Ga", "Co", "Co", "Co", "Co", "Ga", "Ga", "Ga", "Ga", "Si", "Si", "Si", "Si", "Ge", "Ge", "Ge", "Ge", "Ge", "Si", "Si", "Si", "Si", "Si", "Ge", "Ge", "Ge", "Ge", "Ge", "Si", "Si", "Si", "Si", "Si", "Ge", "Ge", "Ge", "Ge", "Ge", "Si", "Si", "Si", "Si", "Si", "Ge", "Ge", "Ge", "Ge", "Ge", "Si", "Si", "Si", "Si", "Si", "Ge", "Ge", "Ge", "Ge", "Ge", "Si", "Si", "Si", "Si", "Si", "Ge", "Ge", "Ge", "Ge", "Ge", "Si", "Si", "Si", "Si", "Si", "Ge", "Ge", "Ge", "Ge", "Ge", "Si", "Si", "Si", "Si", "Si", "Ge", "Ge", "Ge", "Ge", "Ge", "Si", "Si", "Si", "Si", "Ga", "Ga", "Ga", "Co", "Co", "Ga", "Co", "Co", "Ga", "Ga", "Ga", "Ga", "Ga", "Ga", "Ga", "Ga", "Ga", "Co", "Co", "Co", "Co", "Ga", "Ga", "Ga", "Ga", "Ga", "Ga", "Ga", "Ga", "Ga", "Ga", "Ga", "Ga", "Ga", "Ga", "Ga", "Ga", "Co", "Co", "Co", "Co", "Ga", "Ga", "Ga", "Ga", "Ga", "Ga", "Ga", "Ga", "Ga", "Ga", "Co", "Co", "Ga", "Ga", "Co", "Co", "Ga", "Ga", "Ga", "Ga", "Ga", "Ga", "Ga", "Ga"], "cartesian_positions_angstrom": [[-2.32, 8.088, -16.128], [2.32, 7.6, -16.128], [-0.38, 2.2, -16.118], [-3.54, 5.646, -16.119], [-1.962, 3.922, -16.124], [-3.923, 9.803, -16.061], [-5.881, 5.883, -15.985], [0.0, 7.844, -15.955], [-7.653, 4.234, -14.596], [-1.723, 6.198, -14.578], [-2.198, 1.647, -14.578], [-4.11, 7.533, -14.596], [0.272, 3.789, -14.508], [-4.192, 4.06, -14.506], [-1.729, 9.575, -14.374], [1.728, 6.115, -14.372], [-6.032, 3.664, -13.069], [2.112, 4.184, -13.069], [-0.163, 5.663, -12.886], [-3.757, 2.184, -12.886], [-5.881, 5.884, -12.932], [-1.96, 3.923, -12.728], [-1.342, 7.806, -12.365], [1.342, 7.883, -12.36], [-3.842, 7.876, -11.83], [3.844, 7.812, -11.83], [-4.394, 3.953, -11.614], [0.473, 3.892, -11.615], [0.019, 6.027, -10.475], [-0.017, 9.659, -10.475], [-3.92, 9.804, -10.399], [-3.871, 5.94, -10.369], [-0.048, 1.905, -10.368], [1.958, 5.905, -9.043], [-1.956, 9.781, -9.044], [-2.008, 1.967, -9.019], [-1.911, 5.877, -9.019], [-5.88, 5.883, -9.002], [1.938, 3.939, -7.637], [-5.858, 3.906, -7.638], [-1.96, 3.922, -7.627], [1.965, 7.847, -7.628], [-1.963, 7.838, -7.628], [0.001, 7.842, -6.241], [-3.917, 3.925, -6.236], [-3.931, 7.844, -6.247], [0.012, -0.002, -6.247], [-0.003, 3.916, -6.236], [-3.921, 1.96, -4.852], [-3.921, 5.881, -4.852], [-3.921, 9.802, -4.852], [0.0, 1.96, -4.852], [0.0, 5.881, -4.852], [1.96, 5.881, -3.465], [-1.96, 1.96, -3.465], [-1.96, 5.881, -3.465], [-1.96, 9.802, -3.465], [-5.881, 5.881, -3.465], [1.96, 7.841, -2.079], [-1.96, 3.921, -2.079], [-1.96, 7.841, -2.079], [-5.881, 3.921, -2.079], [1.96, 3.921, -2.079], [-3.921, 7.841, -0.693], [0.0, 0.0, -0.693], [0.0, 3.921, -0.693], [0.0, 7.841, -0.693], [-3.921, 3.921, -0.693], [-3.921, 9.802, 0.693], [0.0, 1.96, 0.693], [0.0, 5.881, 0.693], [-3.921, 1.96, 0.693], [-3.921, 5.881, 0.693], [-1.96, 5.881, 2.079], [-1.96, 9.802, 2.079], [-5.881, 5.881, 2.079], [1.96, 5.881, 2.079], [-1.96, 1.96, 2.079], [-1.96, 7.841, 3.465], [-5.881, 3.921, 3.465], [1.96, 3.921, 3.465], [1.96, 7.841, 3.465], [-1.96, 3.921, 3.465], [0.0, 3.921, 4.852], [0.0, 7.841, 4.852], [-3.921, 3.921, 4.852], [-3.921, 7.841, 4.852], [0.0, 0.0, 4.852], [-0.025, 5.864, 6.228], [-3.888, 1.964, 6.244], [-3.956, 5.876, 6.244], [-3.899, 9.818, 6.228], [-0.001, 1.96, 6.242], [1.958, 5.881, 7.575], [-1.929, 9.855, 7.616], [-1.995, 5.825, 7.616], [-5.912, 5.83, 7.664], [-1.933, 2.01, 7.664], [-1.963, 7.84, 8.844], [1.996, 7.845, 8.972], [1.917, 3.915, 8.971], [-2.088, 3.936, 9.141], [-5.761, 3.902, 9.141], [-0.013, 7.863, 10.28], [-3.914, 7.821, 10.278], [-3.931, 11.21, 10.331], [0.002, 4.47, 10.33], [-3.829, 2.545, 10.991], [-4.023, 5.301, 10.996], [-0.004, 1.96, 11.441], [-1.708, 3.712, 11.578], [-6.139, 4.128, 11.577], [1.956, 5.878, 11.755], [-0.306, 6.16, 11.812], [-3.624, 9.521, 11.813], [-1.965, 7.84, 11.954], [-2.277, 5.432, 13.161], [-1.654, 10.249, 13.163], [-4.056, 11.434, 13.248], [0.125, 4.248, 13.251], [-2.318, 2.225, 13.333], [-5.534, 5.614, 13.335], [0.44, 7.592, 13.472], [-4.369, 8.088, 13.474], [2.237, 8.219, 14.894], [1.676, 3.541, 14.896], [-3.688, 6.238, 14.89], [-0.241, 9.442, 14.89], [-0.004, 1.959, 14.886], [-3.926, 3.92, 14.895], [-1.962, 7.838, 14.928], [1.956, 5.88, 14.994], [-2.336, 2.185, 16.434], [-4.326, 8.003, 16.49], [0.398, 7.679, 16.491], [-5.513, 5.656, 16.435], [-1.753, 10.178, 16.551], [0.204, 4.299, 16.572], [3.706, 7.461, 16.572], [-2.179, 5.503, 16.553], [1.956, 5.879, 18.139], [-3.926, 3.918, 18.092], [-1.966, 7.841, 18.138], [-0.006, 1.959, 18.118], [-0.37, 6.134, 18.097], [-6.253, 4.164, 18.097], [-1.598, 3.676, 18.098], [-3.56, 9.548, 18.097], [3.716, 7.45, 19.656], [-2.176, 5.493, 19.646], [-1.755, 10.19, 19.648], [0.194, 4.312, 19.658], [0.38, 7.631, 19.762], [-5.503, 5.661, 19.762], [-2.344, 2.183, 19.766], [-4.307, 8.053, 19.765], [-1.962, 7.84, 21.314], [-0.002, 1.959, 21.312], [2.21, 8.208, 21.3], [-3.681, 6.242, 21.287], [1.955, 5.881, 21.296], [-3.925, 3.921, 21.322], [-0.247, 9.44, 21.287], [1.704, 3.554, 21.3], [-2.37, 2.161, 22.865], [-4.309, 8.076, 22.824], [0.382, 7.608, 22.826], [-5.478, 5.682, 22.866], [-1.718, 10.19, 22.968], [0.196, 4.32, 22.941], [3.717, 7.441, 22.94], [-2.21, 5.492, 22.967]]}}, {"contact_face": "(100)", "contact_strains_percent": [0.3, -3.2], "area_angstrom2": 76.9, "formula": "Co25Ga68Ge40Si45", "electron_barrier_eV": 0.66, "hole_barrier_eV": 0.38, "interface_energy_J_per_m2": 0.87, "rough_electron_barriers_at_the_semiconductors_upper_and_lower_faces_from_the_field_in_its_middle_eV": [0.6, 0.71], "k_mesh": [4, 4, 1], "largest_force_eV_per_angstrom": 0.076, "relaxation_settled": true, "thickest_mixed_layer_angstrom": 2.3, "contact_atoms": 93, "contact_atoms_over_3.6_angstrom_from_the_semiconductors": 66, "structure_from_the_learned_potential": {"lattice_angstrom": [[3.921, 7.841, 0.0], [-7.841, 3.921, 0.0], [-1.989, 3.249, 41.832]], "species": ["Ga", "Ga", "Ga", "Ga", "Co", "Co", "Ga", "Ga", "Ga", "Ga", "Co", "Ga", "Co", "Si", "Ga", "Ga", "Co", "Ga", "Ga", "Co", "Ga", "Ga", "Co", "Ga", "Si", "Si", "Si", "Si", "Ge", "Ge", "Ge", "Ge", "Ge", "Si", "Si", "Si", "Si", "Si", "Ge", "Ge", "Ge", "Ge", "Ge", "Si", "Si", "Si", "Si", "Si", "Ge", "Ge", "Ge", "Ge", "Ge", "Si", "Si", "Si", "Si", "Si", "Ge", "Ge", "Ge", "Ge", "Ge", "Si", "Si", "Si", "Si", "Si", "Ge", "Ge", "Ge", "Ge", "Ge", "Si", "Si", "Si", "Si", "Si", "Ge", "Ge", "Ge", "Ge", "Ge", "Si", "Si", "Si", "Si", "Si", "Ge", "Ge", "Ge", "Ge", "Ge", "Si", "Si", "Si", "Si", "Si", "Ge", "Ge", "Ge", "Ge", "Ge", "Si", "Si", "Si", "Si", "Si", "Co", "Ga", "Ga", "Ga", "Co", "Ga", "Ga", "Ga", "Ga", "Ga", "Co", "Co", "Ga", "Ga", "Ga", "Ga", "Co", "Co", "Ga", "Ga", "Ga", "Ga", "Co", "Co", "Ga", "Ga", "Ga", "Ga", "Ga", "Ga", "Ga", "Ga", "Ga", "Ga", "Ga", "Ga", "Co", "Co", "Co", "Co", "Ga", "Ga", "Ga", "Ga", "Ga", "Ga", "Ga", "Ga", "Ga", "Ga", "Ga", "Ga", "Co", "Co", "Co", "Co", "Ga", "Ga", "Ga", "Ga", "Ga", "Ga", "Ga", "Ga", "Ga", "Ga", "Ga", "Ga", "Co", "Co"], "cartesian_positions_angstrom": [[-1.264, 4.566, -16.408], [-2.182, 7.456, -16.359], [-3.235, 10.416, -16.292], [-0.231, 1.583, -16.269], [0.08, 6.604, -16.383], [-5.843, 4.613, -16.292], [-4.778, 8.137, -15.49], [2.048, 7.375, -15.42], [-3.83, 5.223, -15.325], [-2.801, 2.379, -15.305], [-1.783, 5.94, -14.623], [0.548, 5.158, -14.446], [-7.648, 4.01, -14.379], [-6.294, 5.843, -14.317], [-5.457, 3.049, -14.225], [-0.576, 7.958, -14.157], [-5.614, 7.787, -13.413], [-4.59, 9.951, -13.247], [-3.209, 6.946, -13.175], [-3.556, 2.176, -13.113], [-2.113, 4.119, -13.072], [-1.406, 1.094, -12.98], [-0.585, 5.904, -12.496], [-6.966, 4.018, -11.959], [0.554, 7.835, -11.919], [0.553, 4.018, -11.892], [-4.467, 3.871, -11.804], [-4.596, 7.823, -11.434], [0.042, 2.061, -10.54], [-0.002, 9.735, -10.501], [-3.902, 9.879, -10.446], [-3.953, 5.766, -10.343], [0.041, 5.914, -10.301], [-1.929, 2.01, -9.138], [-1.95, 9.728, -9.07], [2.013, 5.961, -9.001], [-5.937, 5.864, -8.987], [-1.964, 5.868, -8.994], [-5.898, 3.866, -7.65], [1.974, 7.927, -7.65], [-1.954, 3.898, -7.64], [1.973, 3.944, -7.634], [-1.969, 7.827, -7.612], [0.013, 7.85, -6.25], [-3.93, 3.913, -6.257], [-3.927, 7.842, -6.23], [-0.003, 0.0, -6.244], [0.006, 3.924, -6.246], [-3.921, 1.96, -4.852], [-3.921, 5.881, -4.852], [-3.921, 9.802, -4.852], [0.0, 1.96, -4.852], [0.0, 5.881, -4.852], [1.96, 5.881, -3.465], [-1.96, 1.96, -3.465], [-1.96, 5.881, -3.465], [-1.96, 9.802, -3.465], [-5.881, 5.881, -3.465], [1.96, 7.841, -2.079], [-1.96, 3.921, -2.079], [-1.96, 7.841, -2.079], [-5.881, 3.921, -2.079], [1.96, 3.921, -2.079], [-3.921, 7.841, -0.693], [0.0, 0.0, -0.693], [0.0, 3.921, -0.693], [0.0, 7.841, -0.693], [-3.921, 3.921, -0.693], [-3.921, 9.802, 0.693], [0.0, 1.96, 0.693], [0.0, 5.881, 0.693], [-3.921, 1.96, 0.693], [-3.921, 5.881, 0.693], [-1.96, 5.881, 2.079], [-1.96, 9.802, 2.079], [-5.881, 5.881, 2.079], [1.96, 5.881, 2.079], [-1.96, 1.96, 2.079], [-1.96, 7.841, 3.465], [-5.881, 3.921, 3.465], [1.96, 3.921, 3.465], [1.96, 7.841, 3.465], [-1.96, 3.921, 3.465], [0.0, 3.921, 4.852], [0.0, 7.841, 4.852], [-3.921, 3.921, 4.852], [-3.921, 7.841, 4.852], [0.0, 0.0, 4.852], [0.087, 5.885, 6.236], [-3.956, 1.966, 6.263], [-3.92, 5.868, 6.236], [-3.911, 9.791, 6.258], [-0.048, 1.967, 6.22], [-1.893, 5.844, 7.556], [-1.998, 1.968, 7.643], [-5.931, 5.92, 7.596], [-1.99, 9.838, 7.7], [2.023, 5.873, 7.717], [-2.012, 7.784, 8.952], [-1.902, 3.915, 9.019], [2.067, 7.876, 9.068], [-6.012, 4.0, 9.05], [1.888, 3.897, 9.088], [-3.879, 4.692, 10.081], [0.023, 7.437, 10.153], [-3.945, 7.148, 10.23], [-0.07, 3.399, 10.562], [-0.046, 0.86, 10.657], [1.949, 7.892, 11.686], [0.619, 5.789, 11.732], [-5.465, 3.824, 11.8], [-0.29, 8.99, 11.905], [-4.004, 5.831, 11.993], [-6.24, 6.305, 12.156], [-4.118, 10.578, 12.635], [-3.115, 7.884, 12.711], [-2.126, 4.812, 12.796], [-1.429, 1.994, 12.877], [0.041, 3.912, 12.908], [-1.933, 9.869, 13.171], [2.121, 4.624, 13.849], [1.184, 7.546, 13.915], [-3.837, 2.776, 14.074], [-4.589, 5.616, 14.175], [-3.771, 9.234, 14.926], [-1.737, 3.341, 14.931], [0.494, 2.483, 14.878], [-0.435, 5.349, 14.867], [-1.492, 8.352, 14.906], [-6.442, 3.463, 14.944], [-5.724, 5.322, 16.188], [0.178, 7.245, 16.087], [-2.382, 1.414, 16.095], [-4.411, 7.375, 16.184], [-3.382, 4.449, 16.225], [2.444, 6.443, 16.116], [-0.834, 3.636, 17.081], [-2.855, 9.527, 17.087], [0.097, 0.702, 17.126], [-1.871, 6.598, 17.049], [-6.159, 6.728, 18.077], [-0.277, 8.71, 17.998], [0.655, 5.849, 18.022], [-5.204, 3.878, 18.046], [1.985, 7.872, 18.06], [-3.874, 5.912, 18.086], [0.033, 3.957, 19.246], [-1.918, 9.827, 19.234], [-1.309, 1.932, 19.265], [-3.244, 7.812, 19.259], [-2.232, 4.772, 19.268], [-4.205, 10.65, 19.26], [-3.824, 2.669, 20.219], [2.068, 4.631, 20.2], [1.064, 7.552, 20.196], [-4.786, 5.615, 20.229], [0.485, 2.53, 21.163], [-1.47, 8.395, 21.148], [-0.454, 5.343, 21.178], [-6.346, 3.42, 21.143], [-1.794, 3.341, 21.189], [-3.747, 9.224, 21.17], [-5.713, 5.317, 22.362], [0.167, 7.251, 22.346], [-2.411, 1.426, 22.353], [-4.395, 7.347, 22.414], [-3.434, 4.49, 22.391], [2.451, 6.426, 22.381], [-0.918, 3.622, 23.37], [-2.79, 9.551, 23.292], [0.1, 0.718, 23.323], [-1.854, 6.582, 23.335], [-6.178, 6.717, 24.316], [-0.273, 8.711, 24.254], [0.674, 5.79, 24.233], [-5.24, 3.92, 24.291], [1.993, 7.874, 24.261], [-3.884, 5.899, 24.311]]}, "structure_relaxed_in_r2scan": {"lattice_angstrom": [[3.921, 7.841, 0.0], [-7.841, 3.921, 0.0], [-1.99, 3.151, 41.827]], "species": ["Ga", "Ga", "Ga", "Ga", "Co", "Co", "Ga", "Ga", "Ga", "Ga", "Co", "Ga", "Co", "Si", "Ga", "Ga", "Co", "Ga", "Ga", "Co", "Ga", "Ga", "Co", "Ga", "Si", "Si", "Si", "Si", "Ge", "Ge", "Ge", "Ge", "Ge", "Si", "Si", "Si", "Si", "Si", "Ge", "Ge", "Ge", "Ge", "Ge", "Si", "Si", "Si", "Si", "Si", "Ge", "Ge", "Ge", "Ge", "Ge", "Si", "Si", "Si", "Si", "Si", "Ge", "Ge", "Ge", "Ge", "Ge", "Si", "Si", "Si", "Si", "Si", "Ge", "Ge", "Ge", "Ge", "Ge", "Si", "Si", "Si", "Si", "Si", "Ge", "Ge", "Ge", "Ge", "Ge", "Si", "Si", "Si", "Si", "Si", "Ge", "Ge", "Ge", "Ge", "Ge", "Si", "Si", "Si", "Si", "Si", "Ge", "Ge", "Ge", "Ge", "Ge", "Si", "Si", "Si", "Si", "Si", "Co", "Ga", "Ga", "Ga", "Co", "Ga", "Ga", "Ga", "Ga", "Ga", "Co", "Co", "Ga", "Ga", "Ga", "Ga", "Co", "Co", "Ga", "Ga", "Ga", "Ga", "Co", "Co", "Ga", "Ga", "Ga", "Ga", "Ga", "Ga", "Ga", "Ga", "Ga", "Ga", "Ga", "Ga", "Co", "Co", "Co", "Co", "Ga", "Ga", "Ga", "Ga", "Ga", "Ga", "Ga", "Ga", "Ga", "Ga", "Ga", "Ga", "Co", "Co", "Co", "Co", "Ga", "Ga", "Ga", "Ga", "Ga", "Ga", "Ga", "Ga", "Ga", "Ga", "Ga", "Ga", "Co", "Co"], "cartesian_positions_angstrom": [[-1.419, 4.741, -16.536], [-2.215, 7.512, -16.317], [-3.251, 10.52, -16.254], [-0.236, 1.681, -16.229], [0.062, 6.706, -16.439], [-5.847, 4.725, -16.181], [-4.664, 8.256, -15.287], [2.069, 7.463, -15.517], [-3.953, 5.518, -14.959], [-2.779, 2.613, -15.28], [-1.751, 5.983, -14.651], [0.465, 5.073, -14.708], [-7.698, 4.044, -14.341], [-6.449, 5.963, -14.222], [-5.511, 3.008, -14.167], [-0.384, 7.994, -14.306], [-5.862, 7.914, -13.345], [-5.145, 10.205, -13.059], [-2.28, 7.076, -12.686], [-3.527, 2.206, -13.105], [-2.039, 4.198, -13.044], [-1.311, 1.325, -12.939], [-0.243, 5.894, -12.582], [-6.994, 3.893, -11.919], [0.631, 7.872, -11.946], [0.392, 3.888, -11.8], [-4.456, 3.856, -11.77], [-4.302, 7.797, -11.73], [0.028, 1.944, -10.447], [-0.014, 9.724, -10.456], [-3.9, 9.762, -10.44], [-4.001, 5.817, -10.384], [0.019, 5.895, -10.292], [-1.951, 1.97, -9.078], [-1.97, 9.706, -9.033], [2.015, 5.926, -9.008], [-5.912, 5.837, -8.959], [-2.003, 5.858, -9.01], [-5.889, 3.851, -7.632], [1.965, 7.875, -7.631], [-1.962, 3.898, -7.637], [1.966, 3.931, -7.634], [-1.982, 7.801, -7.6], [0.002, 7.839, -6.242], [-3.925, 3.911, -6.246], [-3.934, 7.839, -6.225], [-0.003, -0.007, -6.235], [0.001, 3.922, -6.247], [-3.921, 1.96, -4.852], [-3.921, 5.881, -4.852], [-3.921, 9.802, -4.852], [0.0, 1.96, -4.852], [0.0, 5.881, -4.852], [1.96, 5.881, -3.465], [-1.96, 1.96, -3.465], [-1.96, 5.881, -3.465], [-1.96, 9.802, -3.465], [-5.881, 5.881, -3.465], [1.96, 7.841, -2.079], [-1.96, 3.921, -2.079], [-1.96, 7.841, -2.079], [-5.881, 3.921, -2.079], [1.96, 3.921, -2.079], [-3.921, 7.841, -0.693], [0.0, 0.0, -0.693], [0.0, 3.921, -0.693], [0.0, 7.841, -0.693], [-3.921, 3.921, -0.693], [-3.921, 9.802, 0.693], [0.0, 1.96, 0.693], [0.0, 5.881, 0.693], [-3.921, 1.96, 0.693], [-3.921, 5.881, 0.693], [-1.96, 5.881, 2.079], [-1.96, 9.802, 2.079], [-5.881, 5.881, 2.079], [1.96, 5.881, 2.079], [-1.96, 1.96, 2.079], [-1.96, 7.841, 3.465], [-5.881, 3.921, 3.465], [1.96, 3.921, 3.465], [1.96, 7.841, 3.465], [-1.96, 3.921, 3.465], [0.0, 3.921, 4.852], [0.0, 7.841, 4.852], [-3.921, 3.921, 4.852], [-3.921, 7.841, 4.852], [0.0, 0.0, 4.852], [0.08, 5.889, 6.235], [-3.954, 1.966, 6.262], [-3.908, 5.874, 6.244], [-3.909, 9.788, 6.248], [-0.054, 1.968, 6.206], [-1.881, 5.854, 7.576], [-1.991, 1.975, 7.633], [-5.941, 5.93, 7.556], [-1.989, 9.84, 7.686], [2.025, 5.857, 7.692], [-2.021, 7.803, 8.969], [-1.912, 3.914, 9.03], [2.054, 7.861, 9.029], [-6.04, 4.035, 8.998], [1.882, 3.882, 9.073], [-3.892, 4.732, 10.044], [0.034, 7.374, 10.129], [-3.955, 7.102, 10.185], [-0.064, 3.372, 10.545], [-0.013, 0.864, 10.604], [1.955, 7.897, 11.636], [0.71, 5.773, 11.718], [-5.442, 3.829, 11.775], [-0.242, 8.996, 11.883], [-4.002, 5.84, 12.023], [-6.251, 6.233, 12.238], [-4.102, 10.572, 12.589], [-3.062, 7.886, 12.604], [-2.088, 4.857, 12.736], [-1.477, 2.036, 12.846], [0.053, 3.912, 12.883], [-1.918, 9.858, 13.125], [2.152, 4.58, 13.82], [1.309, 7.548, 13.938], [-3.855, 2.874, 14.012], [-4.444, 5.696, 14.241], [-3.751, 9.248, 14.9], [-1.752, 3.363, 14.918], [0.463, 2.424, 14.839], [-0.392, 5.326, 14.841], [-1.461, 8.409, 14.893], [-6.467, 3.511, 14.866], [-5.723, 5.318, 16.185], [0.175, 7.238, 16.055], [-2.419, 1.454, 16.093], [-4.482, 7.443, 16.223], [-3.403, 4.351, 16.287], [2.432, 6.363, 16.15], [-0.802, 3.641, 17.055], [-2.842, 9.569, 17.062], [0.091, 0.685, 17.105], [-1.908, 6.586, 16.966], [-6.17, 6.755, 18.058], [-0.28, 8.75, 17.96], [0.64, 5.841, 18.01], [-5.201, 3.875, 18.055], [1.965, 7.872, 18.047], [-3.885, 5.915, 18.09], [0.01, 3.954, 19.259], [-1.927, 9.821, 19.232], [-1.312, 1.917, 19.272], [-3.204, 7.79, 19.252], [-2.238, 4.806, 19.289], [-4.211, 10.686, 19.26], [-3.846, 2.658, 20.262], [2.077, 4.626, 20.16], [1.068, 7.551, 20.203], [-4.788, 5.666, 20.236], [0.461, 2.497, 21.165], [-1.476, 8.334, 21.124], [-0.461, 5.354, 21.187], [-6.408, 3.493, 21.09], [-1.802, 3.332, 21.211], [-3.744, 9.229, 21.146], [-5.72, 5.339, 22.374], [0.181, 7.245, 22.375], [-2.414, 1.42, 22.391], [-4.467, 7.422, 22.466], [-3.44, 4.525, 22.359], [2.452, 6.372, 22.425], [-0.938, 3.638, 23.422], [-2.71, 9.602, 23.212], [0.105, 0.718, 23.375], [-1.842, 6.56, 23.358], [-6.174, 6.788, 24.374], [-0.262, 8.639, 24.323], [0.747, 5.752, 24.312], [-5.237, 3.926, 24.26], [2.001, 7.861, 24.316], [-3.886, 5.881, 24.311]]}}], "notes_on_the_results": {"notes": ["in 1 of its 2 cells the two crystals have mixed, so the interface isn't abrupt: the barrier there is that of the mixed layer found, and not of the contact's own crystal and face, and the interface energy includes the heat of that reaction, as far as this thin cell and short search let it go", "the search could add or remove atoms at the chemical potentials given, as if from a reservoir, and the interface energy includes what that gained; had the two crystals been their only source, with pure elements left over, the same cells would give 0.90 J/m², or less if those elements reacted in turn"]}, "run_times": ["structure search with the learned potential PET-MAD, 2 runs (172 to 178 atoms): 1,013 to 1,217 s each on 16 vCPUs (AMD EPYC).", "r²SCAN relaxation in our DFT code, 2 runs (172 to 178 atoms): 210 to 463 s each on 16 vCPUs (AMD EPYC).", "r²SCAN single point in our DFT code (172 atoms): 732 s on 60 vCPUs (AMD EPYC).", "r²SCAN single point in our DFT code (178 atoms): 227 s on 60 vCPUs (Intel Xeon)."]}